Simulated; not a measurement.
{"series": "Responses to fields and strains: Wurtzites with 3 Zn on cation sites and 1 anion vacancy, in a cell of 48 formula units, stress-free", "what_changes": "the host", "about": "These values are gathered from the members' own records, and the series may have further members that aren't given here. A pair of members is compared in the methods that have both. The methods disagree on it if two put it in opposite orders, each by more than any stated margin, and it's otherwise too close to tell if one is within that margin. Signs are counted likewise. A percentage is null where the mean size is within the margin. Agreement between methods doesn't show that they're right.", "quantities": [{"quantity": "the wurtzite phase's static permittivity along c", "methods_and_checks": [{"for": ["AlN", "Al0.75Sc0.25N", "Al0.67Sc0.33N"], "about": "DFT, for one domain at 0 K, from structures that the learned potential PET-MAD proposed. Each functional has its own relaxations. Against measurements, the static permittivity of stress-free cells in r²SCAN+rVV10 had errors of −35 to +15% (9 values) in AlN and its alloys."}, {"for": ["GaN"], "about": "DFT, for one domain at 0 K, from structures that the learned potential PET-MAD proposed. Each functional has its own relaxations. Against measurements, the static permittivity of stress-free cells in r²SCAN+rVV10 had errors of +0 to +1% (2 values) in GaN."}], "members": [{"member": "AlN", "r²SCAN+rVV10": 9.55, "r²SCAN": 9.54, "PBEsol": 10.29, "LDA": 10.0, "HSE06": 9.41}, {"member": "GaN", "r²SCAN+rVV10": 10.65, "r²SCAN": 10.69, "PBEsol": 11.39, "LDA": 10.91, "HSE06": 10.18}, {"member": "Al0.75Sc0.25N", "r²SCAN+rVV10": 11.7, "r²SCAN": 11.71, "PBEsol": 12.52, "LDA": 12.29, "HSE06": 11.5}, {"member": "Al0.67Sc0.33N", "r²SCAN+rVV10": 13.31, "r²SCAN": 13.27, "PBEsol": 14.35, "LDA": 14.18, "HSE06": 13.08}], "agreement": {"margin": 0.05, "all methods": {"on_each_member's_sign": {"agree": 4, "disagree": 0}, "on_each_pair's_order": {"agree": 6, "disagree": 0}}, "r²SCAN against r²SCAN+rVV10": {"on_each_member's_sign": {"agree": 4, "disagree": 0}, "on_each_pair's_order": {"agree": 6, "disagree": 0}, "mean_difference": 0.0, "mean_absolute_difference_as_percent_of_the_mean_size": 0.2, "mean_absolute_difference_in_changes_between_members_as_percent_of_their_mean_size": 2.1}, "PBEsol against r²SCAN+rVV10": {"on_each_member's_sign": {"agree": 4, "disagree": 0}, "on_each_pair's_order": {"agree": 6, "disagree": 0}, "mean_difference": 0.835, "mean_absolute_difference_as_percent_of_the_mean_size": 7.4, "mean_absolute_difference_in_changes_between_members_as_percent_of_their_mean_size": 7.9}, "LDA against r²SCAN+rVV10": {"on_each_member's_sign": {"agree": 4, "disagree": 0}, "on_each_pair's_order": {"agree": 6, "disagree": 0}, "mean_difference": 0.542, "mean_absolute_difference_as_percent_of_the_mean_size": 4.8, "mean_absolute_difference_in_changes_between_members_as_percent_of_their_mean_size": 16.0}, "HSE06 against r²SCAN+rVV10": {"on_each_member's_sign": {"agree": 4, "disagree": 0}, "on_each_pair's_order": {"agree": 6, "disagree": 0}, "mean_difference": -0.26, "mean_absolute_difference_as_percent_of_the_mean_size": 2.3, "mean_absolute_difference_in_changes_between_members_as_percent_of_their_mean_size": 8.3}}}, {"quantity": "the wurtzite phase's e33, in C/m²", "methods_and_checks": [{"for": ["AlN", "Al0.75Sc0.25N", "Al0.67Sc0.33N"], "about": "DFT, for one domain at 0 K, from structures that the learned potential PET-MAD proposed. Each functional has its own relaxations. Against measurements, the constants e of stress-free cells in r²SCAN+rVV10 had errors of −13 to +24% (14 values) in AlN and its alloys."}, {"for": ["GaN"], "about": "DFT, for one domain at 0 K, from structures that the learned potential PET-MAD proposed. Each functional has its own relaxations. This quantity wasn't checked against measurements in GaN."}], "members": [{"member": "AlN", "r²SCAN+rVV10": 1.56, "r²SCAN": 1.51, "PBEsol": 1.64, "LDA": 1.7, "HSE06": 1.56}, {"member": "GaN", "r²SCAN+rVV10": 0.82, "r²SCAN": 0.76, "PBEsol": 0.78, "LDA": 0.84, "HSE06": 0.78}, {"member": "Al0.75Sc0.25N", "r²SCAN+rVV10": 2.03, "r²SCAN": 1.96, "PBEsol": 2.13, "LDA": 2.24, "HSE06": 2.03}, {"member": "Al0.67Sc0.33N", "r²SCAN+rVV10": 2.52, "r²SCAN": 2.42, "PBEsol": 2.67, "LDA": 2.82, "HSE06": 2.52}], "agreement": {"margin": 0.015, "all methods": {"on_each_member's_sign": {"agree": 4, "disagree": 0}, "on_each_pair's_order": {"agree": 6, "disagree": 0}}, "r²SCAN against r²SCAN+rVV10": {"on_each_member's_sign": {"agree": 4, "disagree": 0}, "on_each_pair's_order": {"agree": 6, "disagree": 0}, "mean_difference": -0.07, "mean_absolute_difference_as_percent_of_the_mean_size": 4.0, "mean_absolute_difference_in_changes_between_members_as_percent_of_their_mean_size": 2.9}, "PBEsol against r²SCAN+rVV10": {"on_each_member's_sign": {"agree": 4, "disagree": 0}, "on_each_pair's_order": {"agree": 6, "disagree": 0}, "mean_difference": 0.0725, "mean_absolute_difference_as_percent_of_the_mean_size": 5.3, "mean_absolute_difference_in_changes_between_members_as_percent_of_their_mean_size": 10.6}, "LDA against r²SCAN+rVV10": {"on_each_member's_sign": {"agree": 4, "disagree": 0}, "on_each_pair's_order": {"agree": 6, "disagree": 0}, "mean_difference": 0.168, "mean_absolute_difference_as_percent_of_the_mean_size": 9.7, "mean_absolute_difference_in_changes_between_members_as_percent_of_their_mean_size": 16.3}, "HSE06 against r²SCAN+rVV10": {"on_each_member's_sign": {"agree": 4, "disagree": 0}, "on_each_pair's_order": {"agree": 6, "disagree": 0}, "mean_difference": -0.01, "mean_absolute_difference_as_percent_of_the_mean_size": 0.6, "mean_absolute_difference_in_changes_between_members_as_percent_of_their_mean_size": 2.2}}}, {"quantity": "the wurtzite phase's d33 with its plane clamped, in pm/V", "methods_and_checks": [{"for": ["AlN", "Al0.75Sc0.25N", "Al0.67Sc0.33N"], "about": "DFT, for one domain at 0 K, from structures that the learned potential PET-MAD proposed. Each functional has its own relaxations. Against measurements, the constants d of stress-free cells in r²SCAN+rVV10 had errors of −22 to +28% (9 values) in AlN and its alloys."}, {"for": ["GaN"], "about": "DFT, for one domain at 0 K, from structures that the learned potential PET-MAD proposed. Each functional has its own relaxations. This quantity wasn't checked against measurements in GaN."}], "members": [{"member": "AlN", "r²SCAN+rVV10": 4.45, "r²SCAN": 4.29, "PBEsol": 5.09, "LDA": 5.02, "HSE06": 4.47}, {"member": "GaN", "r²SCAN+rVV10": 2.2, "r²SCAN": 2.05, "PBEsol": 2.22, "LDA": 2.24, "HSE06": 2.11}, {"member": "Al0.75Sc0.25N", "r²SCAN+rVV10": 8.51, "r²SCAN": 8.12, "PBEsol": 9.84, "LDA": 10.04, "HSE06": 8.51}, {"member": "Al0.67Sc0.33N", "r²SCAN+rVV10": 12.79, "r²SCAN": 12.08, "PBEsol": 15.21, "LDA": 15.79, "HSE06": 12.88}], "agreement": {"margin": 0.05, "all methods": {"on_each_member's_sign": {"agree": 4, "disagree": 0}, "on_each_pair's_order": {"agree": 6, "disagree": 0}}, "r²SCAN against r²SCAN+rVV10": {"on_each_member's_sign": {"agree": 4, "disagree": 0}, "on_each_pair's_order": {"agree": 6, "disagree": 0}, "mean_difference": -0.353, "mean_absolute_difference_as_percent_of_the_mean_size": 5.0, "mean_absolute_difference_in_changes_between_members_as_percent_of_their_mean_size": 5.3}, "PBEsol against r²SCAN+rVV10": {"on_each_member's_sign": {"agree": 4, "disagree": 0}, "on_each_pair's_order": {"agree": 6, "disagree": 0}, "mean_difference": 1.1, "mean_absolute_difference_as_percent_of_the_mean_size": 15.8, "mean_absolute_difference_in_changes_between_members_as_percent_of_their_mean_size": 22.0}, "LDA against r²SCAN+rVV10": {"on_each_member's_sign": {"agree": 4, "disagree": 0}, "on_each_pair's_order": {"agree": 6, "disagree": 0}, "mean_difference": 1.28, "mean_absolute_difference_as_percent_of_the_mean_size": 18.4, "mean_absolute_difference_in_changes_between_members_as_percent_of_their_mean_size": 27.5}, "HSE06 against r²SCAN+rVV10": {"on_each_member's_sign": {"agree": 4, "disagree": 0}, "on_each_pair's_order": {"agree": 6, "disagree": 0}, "mean_difference": 0.005, "mean_absolute_difference_as_percent_of_the_mean_size": 0.7, "mean_absolute_difference_in_changes_between_members_as_percent_of_their_mean_size": 1.6}}}, {"quantity": "the wurtzite phase's thickness coupling kt², in %", "methods_and_checks": [{"for": ["AlN", "Al0.75Sc0.25N", "Al0.67Sc0.33N"], "about": "DFT, for one domain at 0 K, from structures that the learned potential PET-MAD proposed. Each functional has its own relaxations. Against measurements, the coupling of stress-free cells in r²SCAN+rVV10 had errors of −4 to +94% (7 values) in AlN and its alloys."}, {"for": ["GaN"], "about": "DFT, for one domain at 0 K, from structures that the learned potential PET-MAD proposed. Each functional has its own relaxations. This quantity wasn't checked against measurements in GaN."}], "members": [{"member": "AlN", "r²SCAN+rVV10": 7.6, "r²SCAN": 7.1, "PBEsol": 8.4, "LDA": 8.8, "HSE06": 7.7}, {"member": "GaN", "r²SCAN+rVV10": 1.9, "r²SCAN": 1.6, "PBEsol": 1.7, "LDA": 1.9, "HSE06": 1.8}, {"member": "Al0.75Sc0.25N", "r²SCAN+rVV10": 14.3, "r²SCAN": 13.3, "PBEsol": 15.9, "LDA": 17.1, "HSE06": 14.5}, {"member": "Al0.67Sc0.33N", "r²SCAN+rVV10": 21.5, "r²SCAN": 19.9, "PBEsol": 24.2, "LDA": 26.2, "HSE06": 21.9}], "agreement": {"margin": 0.15, "all methods": {"on_each_member's_sign": {"agree": 4, "disagree": 0}, "on_each_pair's_order": {"agree": 6, "disagree": 0}}, "r²SCAN against r²SCAN+rVV10": {"on_each_member's_sign": {"agree": 4, "disagree": 0}, "on_each_pair's_order": {"agree": 6, "disagree": 0}, "mean_difference": -0.85, "mean_absolute_difference_as_percent_of_the_mean_size": 7.5, "mean_absolute_difference_in_changes_between_members_as_percent_of_their_mean_size": 6.7}, "PBEsol against r²SCAN+rVV10": {"on_each_member's_sign": {"agree": 4, "disagree": 0}, "on_each_pair's_order": {"agree": 6, "disagree": 0}, "mean_difference": 1.22, "mean_absolute_difference_as_percent_of_the_mean_size": 11.7, "mean_absolute_difference_in_changes_between_members_as_percent_of_their_mean_size": 14.5}, "LDA against r²SCAN+rVV10": {"on_each_member's_sign": {"agree": 4, "disagree": 0}, "on_each_pair's_order": {"agree": 6, "disagree": 0}, "mean_difference": 2.18, "mean_absolute_difference_as_percent_of_the_mean_size": 19.2, "mean_absolute_difference_in_changes_between_members_as_percent_of_their_mean_size": 24.0}, "HSE06 against r²SCAN+rVV10": {"on_each_member's_sign": {"agree": 4, "disagree": 0}, "on_each_pair's_order": {"agree": 6, "disagree": 0}, "mean_difference": 0.15, "mean_absolute_difference_as_percent_of_the_mean_size": 1.8, "mean_absolute_difference_in_changes_between_members_as_percent_of_their_mean_size": 2.4}}}, {"quantity": "the wurtzite phase's C33, in GPa", "methods_and_checks": [{"for": ["AlN", "Al0.75Sc0.25N", "Al0.67Sc0.33N"], "about": "DFT, for one domain at 0 K, from structures that the learned potential PET-MAD proposed. Each functional has its own relaxations. Against measurements, the stiffness of stress-free cells in r²SCAN+rVV10 had errors of −16 to +14% (19 values) in AlN and its alloys."}, {"for": ["GaN"], "about": "DFT, for one domain at 0 K, from structures that the learned potential PET-MAD proposed. Each functional has its own relaxations. Against measurements, the stiffness of stress-free cells in r²SCAN+rVV10 had errors of −2 to +5% (5 values) in GaN."}], "members": [{"member": "AlN", "r²SCAN+rVV10": 351.0, "r²SCAN": 351.0, "PBEsol": 323.0, "LDA": 338.0, "HSE06": 349.0}, {"member": "GaN", "r²SCAN+rVV10": 373.0, "r²SCAN": 369.0, "PBEsol": 352.0, "LDA": 378.0, "HSE06": 372.0}, {"member": "Al0.75Sc0.25N", "r²SCAN+rVV10": 239.0, "r²SCAN": 241.0, "PBEsol": 216.0, "LDA": 223.0, "HSE06": 238.0}, {"member": "Al0.67Sc0.33N", "r²SCAN+rVV10": 197.0, "r²SCAN": 200.0, "PBEsol": 175.0, "LDA": 179.0, "HSE06": 196.0}], "agreement": {"margin": 1.5, "all methods": {"on_each_member's_sign": {"agree": 4, "disagree": 0}, "on_each_pair's_order": {"agree": 6, "disagree": 0}}, "r²SCAN against r²SCAN+rVV10": {"on_each_member's_sign": {"agree": 4, "disagree": 0}, "on_each_pair's_order": {"agree": 6, "disagree": 0}, "mean_difference": 0.25, "mean_absolute_difference_as_percent_of_the_mean_size": 0.8, "mean_absolute_difference_in_changes_between_members_as_percent_of_their_mean_size": 3.6}, "PBEsol against r²SCAN+rVV10": {"on_each_member's_sign": {"agree": 4, "disagree": 0}, "on_each_pair's_order": {"agree": 6, "disagree": 0}, "mean_difference": -23.5, "mean_absolute_difference_as_percent_of_the_mean_size": 8.1, "mean_absolute_difference_in_changes_between_members_as_percent_of_their_mean_size": 3.4}, "LDA against r²SCAN+rVV10": {"on_each_member's_sign": {"agree": 4, "disagree": 0}, "on_each_pair's_order": {"agree": 6, "disagree": 0}, "mean_difference": -10.5, "mean_absolute_difference_as_percent_of_the_mean_size": 4.5, "mean_absolute_difference_in_changes_between_members_as_percent_of_their_mean_size": 11.2}, "HSE06 against r²SCAN+rVV10": {"on_each_member's_sign": {"agree": 4, "disagree": 0}, "on_each_pair's_order": {"agree": 6, "disagree": 0}, "mean_difference": -1.25, "mean_absolute_difference_as_percent_of_the_mean_size": 0.4, "mean_absolute_difference_in_changes_between_members_as_percent_of_their_mean_size": 0.5}}}]}